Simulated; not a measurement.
{"formula": "FeSi4As4", "space_group": "P1", "property": "point defect", "of": {"defect": "Fe vacancy"}, "method": {"name": "HSE06 supercell at one k-point, with the atoms held where r²SCAN left them after a search in PBEsol, and corrected for its size", "program": "VASP 6.6.1, with our DFT code for the band gap and the permittivities, and pydefect 0.10.1 for the correction"}, "notes": ["Charges from +2 to −2 were calculated, in a supercell of 54 atoms whose images lie 9.8 Å apart. There, at one mean-value k-point, away from Γ, VASP relaxed 15 defect structures with PBEsol, and then, with r²SCAN, the best at each charge that the defect held. A relaxation stops, often at its first step in the second functional, once it is predicted to gain under 4 meV more in the first or 8 meV in the second, and that gain is counted. One that runs out of steps may have up to 50 meV left. The size correction (after Kumagai and Oba) uses a static permittivity of 18 to 21 by axis.", "HSE06 may make the gap of a non-magnetic compound of Fe far too wide, as it does pyrite's by over 1 eV, so levels may lie nearer one edge or both than is given.", "The remaining notes are on the crystal's structure and ground state.", "r²SCAN puts the magnetic metals Cr, Fe and Co too low in energy beside many of their compounds, so one that has been made can seem unstable, most of all where that element is among its competing phases.", "The gap in r²SCAN is typically 20 to 30% too narrow, by our tests."], "caution": "Some of these results are doubtful; see the notes after them.", "values": {"host_band_gap_eV": 1.75}, "structure": {"cell": {"a": 5.073, "b": 5.781, "c": 6.3, "alpha": 85.16, "beta": 68.42, "gamma": 70.17}, "sites": [["Fe", "1a", 0, 0, 0], ["Si", "1a", 0.2402, 0.3536, 0.4351], ["Si", "1a", 0.3345, 0.6206, 0.8926], ["Si", "1a", 0.6936, 0.7943, 0.2132], ["Si", "1a", 0.8551, 0.98, 0.7082], ["As", "1a", 0.1617, 0.0223, 0.3142], ["As", "1a", 0.3335, 0.2321, 0.7744], ["As", "1a", 0.6372, 0.4163, 0.1194], ["As", "1a", 0.7621, 0.6573, 0.5694]], "relaxed_in": "r²SCAN", "starting_structure": "a calculated one from the Alexandria database"}, "ground_state": {"method": "r²SCAN", "program": "our DFT code", "energy_above_hull_meV_per_atom": 82, "magnetic_order": "none"}, "notes_on_the_results": {"notes": ["VASP then ran HSE06 on five of the defect's structures and on the perfect cell, with the atoms held. Those are the states that were stable in r²SCAN or might become so, and the hybrid hasn't tested any other charge. The valence-band top is the perfect cell's highest level, moved by r²SCAN's step from its k-point to the true top, and the gap of 1.7 eV is HSE06's by our DFT code.", "A carrier is widely spread in the hybrid. In so small a cell its exchange with itself and the size correction then make its level too deep, so that isn't settled.", "A charge of +1 or +2 isn't counted, since its last carriers are probably the band's own, which only so small a cell holds near the defect.", "As the Fermi level rises through the gap, the defect's charge seems to go from +2 to +1, then 0, then −1, then −2. (+2/+1) isn't settled, and came out 0.24 eV above the valence-band top and 1.50 eV below the conduction-band bottom. (+1/0) isn't settled, and came out 0.39 eV above the valence-band top and 1.35 eV below the conduction-band bottom. (0/−1) lies 1.26 eV above the valence-band top and 0.48 eV below the conduction-band bottom. (−1/−2) lies 1.52 eV above the valence-band top and 0.22 eV below the conduction-band bottom.", "Counting from the valence-band top, the study from r²SCAN's energies, in the same gap, has (0/−1) at 1.30 eV; (−1/−2) at 1.56 eV.", "At a charge of 0, its 3 nearest Si (at first 2.25 Å away) move by up to 0.2 Å outwards and 0.2 Å inwards, and its 3 nearest As (at first 2.43 to 2.48 Å away) move about 0.05 Å outwards. At a charge of −1, with one unpaired electron and 31% of the atoms' spin on one Si and one Fe, its 3 nearest Si (at first 2.25 Å away) move by up to 0.1 Å outwards and 0.2 Å inwards, and its 3 nearest As (at first 2.43 to 2.48 Å away) move about 0.05 Å outwards. At a charge of +1, with one unpaired electron and 43% of the atoms' spin on two Fe and one As, its 3 nearest Si (at first 2.25 Å away) move by up to 0.2 Å outwards and 0.1 Å inwards, and its 3 nearest As (at first 2.43 to 2.48 Å away) move about 0.05 Å outwards. At a charge of −2, its 3 nearest Si (at first 2.25 Å away) move about 0.1 Å inwards, and its 3 nearest As (at first 2.43 to 2.48 Å away) move about 0.05 Å outwards. At a charge of +2, its 3 nearest Si (at first 2.25 Å away) move about 0.1 Å outwards, and its 3 nearest As (at first 2.43 to 2.48 Å away) move about 0.05 Å outwards.", "At a charge of +2 and +1 a carrier has a wide orbital, which in so small a cell gains up to 0.14 eV too much by exchange with itself, so it may be bound that much less.", "That near the valence-band top, and at so high a charge, (+2/+1) may not lie in the gap at all, given the error of the correction for the cell's size. That near the conduction-band bottom, and at so high a charge, (−1/−2) may not lie in the gap at all, given the error of the correction for the cell's size."], "on_the_method": {"known_error": "This sort of defect wasn't checked systematically, but donors' levels deeper than 0.1 eV were 0.3 eV from measured ones on average, and anion vacancies' 0.5 eV."}}, "run_times": {"this_property": ["Our DFT code, r²SCAN single point (9 atoms, 75 k-points): 14 s on 4 vCPUs (AMD EPYC).", "Our DFT code, HSE06 single point with band energies (9 atoms, 120 k-points, bands at 8 k-points): 4.3 min on 16 vCPUs (AMD EPYC).", "Our DFT code, r²SCAN single point with band energies (9 atoms, 150 k-points, bands at 4 k-points): 14 s on 4 vCPUs (AMD EPYC).", "Our DFT code, r²SCAN DFPT Γ-point phonons, permittivity and Born charges with their ground state (9 atoms, 150 k-points, further k-points of its own for the field's response): 55 s on 16 vCPUs (AMD EPYC).", "pydefect, finite-size charge corrections, 20 runs: 2 s each on 4 vCPUs (AMD EPYC), summing to 40 s.", "Its runs, timed or not, include those on the perfect crystal, and the semilocal search for the defect's structures."]}}